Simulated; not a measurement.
{"formula": "Ca2PtSb", "space_group": "P2_1/m", "property": "relaxed structure and formation energy", "method": {"name": "r²SCAN+rVV10", "program": "our DFT code"}, "notes": ["A learned potential took the relaxation's first steps, and DFT finished it. No distortion of lower symmetry was looked for, except any that an order of spins or orbitals brings, so the crystal may be unstable against one.", "The values with spin–orbit coupling rest on a further run, with no atom moved. All the others leave it out. In our tests on six compounds, our DFT code and VASP differed by 0.01 eV per atom on average in the coupling's effect on the formation energy.", "The hull is built from a list of measured and predicted phases of these elements, in the same method. Most of those were relaxed by a learned potential and then loosely by DFT, which in a few left the potential's cell as it was.", "In our tests the cohesive energies of 22 transition metals missed by 0.4 eV per atom on average, and a compound carries its elements' errors in proportion.", "The states at the Fermi level are averaged over about 0.1 eV.", "A label such as Ca1 counts that element's sites, in the structure's order.", "The formation energy is relative to fcc Ca, fcc Pt and rhombohedral Sb.", "Our list of phases has no other structure of this formula, so none was compared."], "values": {"formation_energy_eV_per_atom": -0.984, "energy_above_hull_meV_per_atom": 150, "cohesive_energy_eV_per_atom": 4.32, "band_gap_eV": 0.0, "states_at_fermi_level_per_eV_per_atom": 0.62, "unenhanced_sommerfeld_coefficient_mJ_per_K2_per_mol_of_atoms": 1.47, "density_g_per_cm3": 6.36, "volume_Å3_per_atom": 25.91, "magnetic_order": "none", "formation_energy_with_spin_orbit_eV_per_atom": -0.959, "band_gap_with_spin_orbit_eV": 0.0, "states_at_fermi_level_with_spin_orbit_per_eV_per_atom": 0.64, "dimensions_of_bonding": 3, "is_polar": false, "nearest_neighbours_Å": {"Pt–Sb": 2.73, "Ca–Pt": 3.09}, "neighbours": {"Ca1": "3 Pt (1 at 3.09 and 2 at 3.12 Å), 4 Sb (1 at 3.10, 1 at 3.13 and 2 at 3.23 Å) and 4 Ca (2 at 3.68 and 2 at 3.81 Å)", "Ca2": "4 Pt (2 at 3.11, 1 at 3.18 and 1 at 3.22 Å), 3 Sb (1 at 3.17 and 2 at 3.27 Å) and 4 Ca (2 at 3.71 and 2 at 3.81 Å)", "Pt": "2 Sb at 2.73 Å (111° apart) and 7 Ca at 3.09 to 3.22 Å", "Sb": "2 Pt at 2.73 Å (111° apart) and 7 Ca at 3.10 to 3.27 Å"}, "lowest_mixture_of_other_formulas": [{"formula": "Ca16Sb11", "space_group": "P-42_1m", "share_of_atoms": 0.482, "formation_energy_eV_per_atom": -1.224, "structure_is_from": "Alexandria"}, {"formula": "CaPt2", "space_group": "Fd-3m", "share_of_atoms": 0.375, "formation_energy_eV_per_atom": -0.994, "structure_is_from": "the Materials Project"}, {"formula": "Ca5Sb3", "space_group": "Pnma", "share_of_atoms": 0.143, "formation_energy_eV_per_atom": -1.196, "structure_is_from": "the Materials Project"}], "energy_above_that_mixture_meV_per_atom": 150}, "structure": {"cell": {"a": 5.938, "b": 4.486, "c": 8.219, "beta": 108.75}, "sites": [["Ca", "2e", 0.1788, 0.25, 0.4128], ["Ca", "2e", 0.7377, 0.25, 0.9382], ["Pt", "2e", 0.1661, 0.25, 0.7858], ["Sb", "2e", 0.6282, 0.25, 0.2916]], "relaxed_in": "r²SCAN+rVV10", "before_relaxation": {"source": "a calculated one from the Alexandria database", "space_group": "P2_1/m", "cell": {"a": 6.059, "b": 4.437, "c": 8.392, "beta": 108.83}, "sites": [["Ca", "2e", 0.1783, 0.25, 0.4101], ["Ca", "2e", 0.739, 0.25, 0.9413], ["Pt", "2e", 0.1582, 0.25, 0.786], ["Sb", "2e", 0.6281, 0.25, 0.2921]]}}, "notes_on_the_results": {"notes": ["No moments survive from a start with parallel spins."], "on_the_method": {"known_error": "On compounds with a large volume per atom in our tests, it missed measured formation enthalpies by 0.06 eV per atom and volumes by 1.7% on average. Its competing phases and elements may have used any of our builds. Put on one zero, their energies agreed within 0.13 meV per atom in nine of ten, but about one magnetic run in fifty ended in another state."}}, "run_times": {"relaxation_and_ground_state": ["The learned potential PET-MAD, first guess at the structure, which DFT may not use (8 atoms): 9 s on 4 vCPUs (AMD EPYC).", "Our DFT code, r²SCAN+rVV10 single point, 2 runs (8 atoms): 16 s (168 k-points, light settings) and 42 s (50 k-points, spin-polarised) on 4 vCPUs (Intel Xeon).", "Our DFT code, r²SCAN+rVV10 single point, 2 runs (8 atoms): 12 s (168 k-points, spin-polarised, light settings) and 18 s (420 k-points) on 16 vCPUs (Intel Xeon).", "Our DFT code, r²SCAN+rVV10 relaxation (8 atoms, 200 k-points, 5 steps): 21 s on 16 vCPUs (Intel Xeon).", "Our DFT code, r²SCAN+rVV10 single point with band energies (8 atoms, 240 k-points, bands at 324 k-points): 24 s on 16 vCPUs (Intel Xeon).", "Our DFT code, r²SCAN+rVV10 single point with density of states (8 atoms, 96 k-points, 768-point k-mesh for the density of states): 10 s on 16 vCPUs (Intel Xeon).", "Our DFT code, r²SCAN+rVV10+SOC single point with density of states (8 atoms, 96 k-points, 768-point k-mesh for the density of states): 31 s on 16 vCPUs (Intel Xeon).", "Together these used 35 vCPU-minutes."]}}